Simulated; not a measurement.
{"formula": "Rb2UPu2Se6", "space_group": "C2/m", "property": "refractive index and optical absorption", "method": {"name": "r²SCAN+rVV10 by independent particles, moved to HSE06's gap, without excitons, local fields, phonons or spin–orbit coupling", "program": "dft", "known_error": "We have no test on magnets, and in our tests on 54 other crystals with direct gaps over 1.2 eV, it missed the refractive index measured below the gap by 3% on average."}, "notes": ["Spin–orbit coupling, which is left out, splits a partly filled f shell, and may change the gap and this spectrum markedly.", "The onsets share the error of HSE06's gap. We have no test on such magnets, and in our tests on four magnetic dioxides of actinides HSE06 missed the measured gap by 0.3 eV on average.", "Coordinates of k are in the reciprocal axes of the conventional cell.", "The remaining notes are on the crystal's structure and ground state.", "A partly filled 5f shell has several states in r²SCAN, and a calculation can end in one that is up to 0.1 eV per atom above the lowest, with another gap and another ranking of the magnetic orders.", "The ground state's moments on uranium and plutonium are the spins alone, without the orbital moments that spin–orbit coupling brings. The real moments on uranium and plutonium, and their order, may be quite different, or they may vanish.", "r²SCAN puts the filled 5f levels of uranium and plutonium too high and the empty ones too low, so the real gap may be much wider than r²SCAN's.", "r²SCAN+rVV10 can choose the wrong magnetic order, or give one to a crystal that really has none."], "caution": "The crystal's structure or ground state is in some doubt; see the notes after the results.", "structure": {"cell": {"a": 7.367, "b": 12.716, "c": 8.338, "beta": 107.24}, "sites": [["Rb", "4g", 0, 0.1699, 0], ["U", "2c", 0, 0, 0.5], ["Pu", "4h", 0, 0.3351, 0.5], ["Se", "4i", 0.2611, 0, 0.3037], ["Se", "8j", 0.228, 0.1623, 0.6936]], "relaxed_in": "r²SCAN+rVV10", "starting_structure": "a calculated one from the Alexandria database"}, "values": {"refractive_index_at_long_wavelengths": 2.37, "electronic_permittivity": 5.61, "refractive_index_at_589_nm": 2.97, "refractive_index_at_589_nm_by_polarisation": {"nearly perpendicular to the ab plane": 2.16, "at 4° from a": 3.16, "along b": 3.49}, "birefringence_at_long_wavelengths": 0.459, "birefringence_at_589_nm": 1.323, "abbe_number": null, "onset_of_direct_absorption_at_1_per_μm_eV": 1.85, "onset_above_band_gap_eV": 0.04, "onset_of_direct_absorption_at_10_per_μm_eV": 2.11, "direct_absorption_at_589_nm_per_μm": 9.8, "efficiency_of_an_ideal_solar_cell_0.5_μm_thick_by_direct_absorption_percent": 25.3}, "ground_state": {"method": "r²SCAN+rVV10", "program": "dft", "energy_above_hull_meV_per_atom": 8, "magnetic_order": "ferromagnetic", "kind_of_order_is_decided_in_this_method": false}, "notes_on_the_results": {"notes": ["Every transition is moved up by 1.38 eV, which makes the least direct gap 1.85 eV, as in HSE06. The band gap in HSE06 is 1.82 eV, and without phonons nothing is absorbed between the two.", "The transition across r²SCAN+rVV10's least direct gap, at a point near k = (0.67, 0.11, −0.33), is weak: its Kane energy 2|p|²/m is 0.01 eV, as a mean over polarisations. The first transition at that point whose mean Kane energy is 1 eV or more lies 2.96 eV higher.", "Some polarisation reaches 1 per μm at 1.85 eV, and at 2.55 eV all of them do, a spread of 0.70 eV. The first polarisation lies along b and the last perpendicular to the ab plane, 90° apart.", "Up to 9 eV, the mean ε₂, smoothed by 0.1 eV, has peaks of 3.6 at 2.4 eV and 5.1 at 6.2 eV.", "Light of 589 nm lies above the direct gap, so the index there is the real part of a complex one, which we haven't tested and which can change fast with the wavelength. The mean index doesn't rise from 656 nm to 486, where it is 2.84 and 2.07, so it has no Abbe number.", "Sunlight (AM1.5G) offers 19.2 mA/cm² above the band gap of 1.82 eV, of which a film 500 nm thick on a mirror, with no reflection at its front, absorbs 18.1. With only the radiative loss of a perfect absorber with that gap, a film's efficiency would be 25.3%. That is as uncertain as the absorption near the edge.", "The shift exceeds the gap that it corrects, so the strength of the absorption near the edge is uncertain. Where that absorption is strong, the index is uncertain too, even at long wavelengths. In a magnet one shift for all transitions is crude, and those within an ion's own shell, which colour many such crystals, are missing. With uranium and Pu, spin–orbit coupling could lower the edge by anything from almost nothing to about 1.2 eV, and no value from this spectrum is corrected for that. If p, d or f levels of uranium and Pu form a band edge, spin–orbit coupling mixes them, which can brighten a weak or forbidden transition, though not one that parity forbids, and can shrink the spread between polarisations. r²SCAN+rVV10 misplaces the f levels of uranium and Pu, so the transitions from or to them are unreliable.", "The remaining notes are on the crystal's structure and ground state.", "The magnetic order is undecided, since the lowest states are too close to rank with confidence."]}, "run_times": {"this_property": ["HSE06 single point with band energies, with its SCF unconverged, 2 runs (11 atoms, 3×3×3 k-mesh, bands at 9 k-points, spin-polarised): 44 to 69 s each on 16 vCPUs (AMD EPYC).", "PBEsol+U single point, 2 runs (11 atoms, 8 k-points, spin-polarised): 26 s to 2.7 min each on 4 vCPUs (Intel Xeon).", "PBEsol+U search for the lowest filling of the orbitals (11 atoms, 8 k-points, spin-polarised, light settings): 6.0 min on 4 vCPUs (Intel Xeon).", "HSE06 single point with band energies (11 atoms, 3×3×3 k-mesh, bands at 9 k-points, spin-polarised): 37 min on 16 vCPUs (Intel Xeon).", "r²SCAN+rVV10 single point with independent-particle optics (11 atoms, 144 k-points, 101 empty bands, k·p interpolation between the k-points, spin-polarised): 13 min on 32 vCPUs (Intel Xeon).", "r²SCAN+rVV10 single point with independent-particle optics (11 atoms, 144 k-points, 1 k-point for the optics, 52 empty bands, spin-polarised): 10 min on 16 vCPUs (Intel Xeon).", "Together these used 21 vCPU-hours."]}}